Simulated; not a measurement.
{"series": "Layers of Ta(Cp)* (Cp is cyclopentadienyl, C5H5), on the faces of conductors", "what_changes": "the face", "about": "These values are gathered from the members' own records, and the series may have further members that aren't given here. A pair of members is compared in the methods that have both. The methods disagree on it if two put it in opposite orders, each by more than any stated margin, and it's otherwise too close to tell if one is within that margin. Signs are counted likewise. A percentage is null where the mean size is within the margin. Agreement between methods doesn't show that they're right.", "quantities": [{"quantity": "the rise in the mean energy of a copy from a lone one to 1.5 a nm², with the layer's energy taken as linear between the calculated counts, in eV", "methods_and_checks": ["Plane-wave PAW DFT. rev-vdW-DF2 made the structures and vibrations, from starts that learned potentials proposed, and r²SCAN+rVV10, optB88-vdW and RPBE are single points on those structures. optB88-vdW is close kin to rev-vdW-DF2, so their agreement shows little. RPBE has no dispersion, so it binds large fragments too weakly, to the slab and to each other. A star marks what is adsorbed. Energies are electronic, with no zero-point energy unless they say so. PET-MAD ran with D3 dispersion. Each layer is the lowest that was found with every copy whole and touching the slab, and with no atom of the slab over about 1.8 Å from its site. It has to repeat with the cell, so an order that doesn't fit is missed. Copies may not come within bonding distance, of about 1.25 single bonds, except by metal, Si or B atoms, or as bare P. Nothing here tests a layer against breaking up, or against a compound of the film. Against the 7 densest layers seen in vacuum on Ru and Rh, the mean absolute error was 0.10 of a layer (17% of the mean size) in rev-vdW-DF2, 0.14 (23%) in r²SCAN+rVV10, 0.10 (17%) in optB88-vdW and 0.08 (14%) in RPBE. Ours end where one more molecule binds by under 30 kT, partly at assumed temperatures, and Cl's and Br's were 56% and 31% too dense in rev-vdW-DF2, though slow sticking may limit the measured ones. Against 2 measured falls of binding with coverage on Ru, the mean absolute error was 0.18 eV (41% of the mean size) in rev-vdW-DF2, 0.15 (34%) in r²SCAN+rVV10, 0.18 (40%) in optB88-vdW and 0.07 (16%) in RPBE. So rev-vdW-DF2 met our pass mark (20% in the layers, and 0.2 eV and 50% in the falls). No measured case was of a large ligand, or on Mo or a compound."], "members": [{"member": "Al₃Ta(110)", "note": "Its own record lists doubts.", "r²SCAN+rVV10": -0.24, "optB88-vdW": -0.25, "RPBE": -0.1}, {"member": "TaSi₂(10-12)", "note": "It includes a rebuilding of the face, and so isn't only the copies' effect on each other.", "rev-vdW-DF2": 0.15, "r²SCAN+rVV10": 0.19, "optB88-vdW": 0.1, "RPBE": 0.24}, {"member": "ε-TaN(10-11)", "rev-vdW-DF2": 0.0, "r²SCAN+rVV10": 0.01, "optB88-vdW": -0.02, "RPBE": 0.06}]}]}